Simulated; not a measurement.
{"material": "amorphous Mg₀.₈Al₀.₂O₁.₁ on Si", "family": "amorphous insulators on silicon, germanium and other cubic channels", "design": {"channel": "Si", "host": "Mg", "guest": "Al", "share": 0.2, "nitrogen": 0}, "what": "one periodic stack of amorphous Mg₀.₈Al₀.₂O₁.₁ and Si(001), with two interfaces", "formula": "Al14Mg56O93Si88", "method": "A stack is periodic, with two abrupt interfaces on Si(001), and has no native oxide, interlayer, hydrogen or fixed charge. The insulator has just enough extra anions to take the electrons of the faces' cut bonds. The insulator was melted and quenched between the faces by the learned potential PET-MAD, with every mass set to 25 u, under restraints that keep the channel whole, its back bonds free of anions, the anions apart and the film unpolarised. Then r²SCAN relaxed it for up to about eight steps at one k-point, with the channel's inner planes held, and lined up the two sides by the potentials at their atoms. The insulator's edges are medians over 6 cells of the glass alone, which PET-MAD quenched and r²SCAN relaxed. They are from PBE0 with 1/ε∞ of exact exchange, in one snapshot of PET-MAD's zero-point and 300 K vibrations. The channel's edges are HSE06's at r²SCAN's lattice, with the valence edge raised as spin–orbit coupling raises r²SCAN's. The code is our DFT code, but for the channel's lattice and spin–orbit shift and the glass's ε∞, which are VASP's.", "check_against_measurements": {"summary": "This method failed its check, against internal photoemission from one group on 12 channels and photoemission from seven groups on silicon. Between channels, a change in the insulator's conduction edge over the channel's valence edge was 0.68 eV off (root mean square), where 0.5 was allowed and predicting no change gives 0.70. A change of insulator was 0.69 eV off for electrons, against 0.64, and 0.87 for holes, against 0.92. Without silica, both were about twice as far off as predicting no change. Against internal photoemission, the conduction edges of insulators other than silica lay 0.5 eV too low on silicon, on average, and 0.5 eV too high on germanium. Barriers for holes were 0.7 eV too high on average, and Al₂O₃'s and HfO₂'s on silicon 0.9 to 2.3 eV too high. Nine of the alloy channels weren't compared, SiGe among them. The channel's gap, which the barrier for electrons subtracts, is unchecked, as are the density, the permittivity and the bonds.", "properties": {}}, "caveats": ["The potential feels no long-range field, and it sets where the ions near the interface end up, and so the interface's dipole. Melting eight pairs again in r²SCAN moved their mean barriers by up to 0.7 eV, and the standard errors leave that out.", "A stack has a gap if r²SCAN gives it over 0.3 eV at its one k-point. The others are averaged in, and the mean is unsound if they are the majority.", "By our own rule, a cell is partly crystallised if its cations' strongest Bragg peak is over half a perfect crystal's. Glassy ones have 0.15 to 0.4 of it, and some lie between.", "The hybrid's gaps of these glasses can miss those of real films by about 2 eV either way. Silica's is 9.9 eV against a measured 8.9 (Afanas'ev and Stesmans, 2000)."], "against_photoemission": "This very pair wasn't compared. In the check's MgO on Si, the insulator's conduction edge over the channel's valence edge is 0.80 eV below one group's measured value, and the barrier for holes is 0.31 eV above what follows from that group's gap of the insulator. This design may miss by another amount.", "this_stack": {"electron_barrier_ev": 1.451, "hole_barrier_ev": 3.5, "r2scan_gap_at_one_k_point_ev": 1.215}, "mean_of_all_stacks": {"electron_barrier_ev": 1.665, "hole_barrier_ev": 3.286, "percent_with_a_gap": 90.0}, "partly_crystallised": false, "strongest_bragg_peak_of_the_cations": 0.229, "mean_atom_of_the_channel_faces": {"bonds_to_insulator_anions": 2.0, "bonds_to_insulator_cations": 0.312, "bonds_along_the_face": 0.0, "share_with_under_four_bonds": 0.0}, "largest_force_left_ev_angstrom": 0.143, "quench_ps": 14.4, "structure_from_learned_potential": {"lattice_angstrom": [[10.88, 0.0, 0.0], [0.0, 10.88, 0.0], [0.0, 0.0, 32.147]], "sites_fractional": [["Si", 0.0218, 0.0272, 0.4244], ["Si", 0.2258, 0.2408, 0.4253], ["Si", 0.023, 0.5125, 0.4297], ["Si", 0.2251, 0.7294, 0.4322], ["Si", 0.5153, 0.0143, 0.4194], ["Si", 0.7196, 0.2288, 0.4195], ["Si", 0.5308, 0.526, 0.4237], ["Si", 0.7308, 0.7413, 0.421], ["Si", 0.1229, 0.3794, 0.3817], ["Si", 0.3704, 0.131, 0.3827], ["Si", 0.126, 0.8738, 0.3856], ["Si", 0.3707, 0.6266, 0.3862], ["Si", 0.625, 0.3807, 0.379], ["Si", 0.8731, 0.1244, 0.3816], ["Si", 0.6266, 0.8782, 0.3768], ["Si", 0.8793, 0.6219, 0.3856], ["Si", 0.9985, 0.2526, 0.3393], ["Si", 0.25, 0.9985, 0.3404], ["Si", 0.9993, 0.7511, 0.3412], ["Si", 0.252, 0.5014, 0.34], ["Si", 0.4966, 0.2522, 0.3387], ["Si", 0.7542, 0.0017, 0.337], ["Si", 0.4946, 0.7482, 0.3393], ["Si", 0.7562, 0.5029, 0.3389], ["Si", 0.125, 0.125, 0.2961], ["Si", 0.375, 0.375, 0.2961], ["Si", 0.125, 0.625, 0.2961], ["Si", 0.375, 0.875, 0.2961], ["Si", 0.625, 0.125, 0.2961], ["Si", 0.875, 0.375, 0.2961], ["Si", 0.625, 0.625, 0.2961], ["Si", 0.875, 0.875, 0.2961], ["Si", 0.0, 0.0, 0.2538], ["Si", 0.25, 0.25, 0.2538], ["Si", 0.0, 0.5, 0.2538], ["Si", 0.25, 0.75, 0.2538], ["Si", 0.5, 0.0, 0.2538], ["Si", 0.75, 0.25, 0.2538], ["Si", 0.5, 0.5, 0.2538], ["Si", 0.75, 0.75, 0.2538], ["Si", 0.125, 0.375, 0.2115], ["Si", 0.375, 0.125, 0.2115], ["Si", 0.125, 0.875, 0.2115], ["Si", 0.375, 0.625, 0.2115], ["Si", 0.625, 0.375, 0.2115], ["Si", 0.875, 0.125, 0.2115], ["Si", 0.625, 0.875, 0.2115], ["Si", 0.875, 0.625, 0.2115], ["Si", 0.0, 0.25, 0.1692], ["Si", 0.25, 0.0, 0.1692], ["Si", 0.0, 0.75, 0.1692], ["Si", 0.25, 0.5, 0.1692], ["Si", 0.5, 0.25, 0.1692], ["Si", 0.75, 0.0, 0.1692], ["Si", 0.5, 0.75, 0.1692], ["Si", 0.75, 0.5, 0.1692], ["Si", 0.125, 0.125, 0.1269], ["Si", 0.375, 0.375, 0.1269], ["Si", 0.125, 0.625, 0.1269], ["Si", 0.375, 0.875, 0.1269], ["Si", 0.625, 0.125, 0.1269], ["Si", 0.875, 0.375, 0.1269], ["Si", 0.625, 0.625, 0.1269], ["Si", 0.875, 0.875, 0.1269], ["Si", 0.997, 0.005, 0.0832], ["Si", 0.2448, 0.2559, 0.0824], ["Si", 0.0037, 0.4963, 0.0834], ["Si", 0.251, 0.751, 0.0851], ["Si", 0.5002, 0.0011, 0.0869], ["Si", 0.751, 0.25, 0.0845], ["Si", 0.4983, 0.502, 0.0836], ["Si", 0.7505, 0.7502, 0.0844], ["Si", 0.124, 0.3782, 0.0347], ["Si", 0.3816, 0.1307, 0.0457], ["Si", 0.1284, 0.8805, 0.0436], ["Si", 0.3763, 0.6302, 0.0409], ["Si", 0.6242, 0.3742, 0.0428], ["Si", 0.8771, 0.134, 0.0389], ["Si", 0.6254, 0.8809, 0.0444], ["Si", 0.8776, 0.6248, 0.0429], ["Si", 0.9729, 0.2749, 0.9897], ["Si", 0.2749, 0.993, 0.0046], ["Si", 0.0204, 0.7369, 0.0036], ["Si", 0.2373, 0.5305, 0.9953], ["Si", 0.5142, 0.2355, 0.9999], ["Si", 0.7245, 0.0259, 0.0026], ["Si", 0.4837, 0.7813, 0.0016], ["Si", 0.7638, 0.4852, 0.0026], ["O", 0.3184, 0.0294, 0.6174], ["Mg", 0.5863, 0.3405, 0.6704], ["O", 0.2624, 0.2989, 0.4692], ["O", 0.604, 0.9473, 0.81], ["Mg", 0.5904, 0.8449, 0.6604], ["Mg", 0.9931, 0.514, 0.6243], ["O", 0.5436, 0.0003, 0.6895], ["O", 0.3323, 0.029, 0.8202], ["O", 0.8245, 0.4692, 0.8763], ["O", 0.0024, 0.232, 0.9432], ["Mg", 0.3357, 0.7943, 0.6953], ["O", 0.5749, 0.4823, 0.7072], ["O", 0.0007, 0.2261, 0.5263], ["Mg", 0.3389, 0.9189, 0.5049], ["Mg", 0.3356, 0.1754, 0.9256], ["O", 0.7497, 0.9904, 0.8713], ["O", 0.7273, 0.0033, 0.5254], ["O", 0.6136, 0.1229, 0.4379], ["O", 0.0486, 0.1, 0.6648], ["Mg", 0.7919, 0.7799, 0.6201], ["O", 0.1869, 0.8714, 0.6743], ["Al", 0.908, 0.5972, 0.5496], ["O", 0.0865, 0.5967, 0.666], ["O", 0.2365, 0.0622, 0.9622], ["Mg", 0.4354, 0.4274, 0.815], ["Al", 0.1531, 0.0209, 0.6949], ["O", 0.8591, 0.3784, 0.9817], ["O", 0.6108, 0.653, 0.4376], ["O", 0.6482, 0.6645, 0.6424], ["Mg", 0.4656, 0.5953, 0.6667], ["Mg", 0.2826, 0.9934, 0.7638], ["Mg", 0.6932, 0.1192, 0.7926], ["O", 0.6349, 0.7511, 0.724], ["Mg", 0.6724, 0.0776, 0.9187], ["Mg", 0.8478, 0.1323, 0.5527], ["O", 0.7652, 0.9719, 0.9579], ["Mg", 0.9956, 0.7547, 0.844], ["O", 0.3916, 0.6043, 0.803], ["O", 0.7532, 0.7528, 0.8853], ["Mg", 0.5227, 0.7429, 0.5877], ["O", 0.2888, 0.1071, 0.71], ["Mg", 0.9078, 0.3273, 0.7179], ["O", 0.201, 0.1552, 0.8851], ["Mg", 0.8694, 0.3523, 0.5048], ["Mg", 0.6958, 0.5384, 0.5966], ["Mg", 0.5534, 0.901, 0.752], ["Mg", 0.6292, 0.4371, 0.5184], ["O", 0.1471, 0.7964, 0.8079], ["Al", 0.1923, 0.5299, 0.7001], ["O", 0.0465, 0.3823, 0.8407], ["O", 0.0499, 0.6263, 0.8821], ["Mg", 0.2648, 0.6878, 0.7719], ["Mg", 0.4029, 0.862, 0.9234], ["O", 0.7586, 0.2794, 0.464], ["Al", 0.0722, 0.0801, 0.5148], ["O", 0.6699, 0.2529, 0.904], ["O", 0.646, 0.8758, 0.5993], ["O", 0.4238, 0.7759, 0.6414], ["O", 0.5126, 0.1038, 0.5526], ["O", 0.9124, 0.6047, 0.8128], ["O", 0.9487, 0.1474, 0.8438], ["O", 0.7191, 0.2671, 0.5408], ["O", 0.182, 0.7932, 0.57], ["Al", 0.4844, 0.0058, 0.8422], ["O", 0.4422, 0.8522, 0.8641], ["O", 0.4704, 0.2449, 0.6396], ["O", 0.6882, 0.3742, 0.6207], ["Mg", 0.8546, 0.858, 0.9221], ["O", 0.3769, 0.8874, 0.9881], ["Mg", 0.6948, 0.403, 0.7547], ["Mg", 0.71, 0.5983, 0.6955], ["Mg", 0.953, 0.6007, 0.7533], ["O", 0.9432, 0.3504, 0.6512], ["O", 0.0531, 0.3053, 0.7536], ["Mg", 0.5711, 0.7983, 0.4829], ["Mg", 0.9171, 0.0108, 0.6381], ["O", 0.1347, 0.5588, 0.7524], ["O", 0.1245, 0.1327, 0.4359], ["O", 0.2914, 0.5073, 0.9499], ["Al", 0.696, 0.0595, 0.694], ["O", 0.9787, 0.7888, 0.9591], ["Mg", 0.2228, 0.2629, 0.7341], ["Mg", 0.3207, 0.1326, 0.5697], ["O", 0.982, 0.4511, 0.472], ["O", 0.9649, 0.8425, 0.6218], ["O", 0.0439, 0.516, 0.5618], ["Mg", 0.791, 0.8524, 0.7281], ["Mg", 0.9456, 0.2652, 0.8008], ["Al", 0.5952, 0.9651, 0.5567], ["O", 0.1241, 0.6203, 0.4431], ["Mg", 0.4857, 0.6857, 0.847], ["Mg", 0.134, 0.0023, 0.915], ["O", 0.7509, 0.8088, 0.4657], ["O", 0.7932, 0.2622, 0.77], ["O", 0.4736, 0.3586, 0.5462], ["Mg", 0.0216, 0.8727, 0.7715], ["O", 0.9854, 0.9943, 0.4728], ["Mg", 0.5495, 0.6246, 0.7676], ["Mg", 0.3731, 0.3991, 0.4958], ["O", 0.2891, 0.513, 0.5342], ["Mg", 0.4314, 0.4472, 0.9192], ["O", 0.4442, 0.2875, 0.9589], ["O", 0.6055, 0.4711, 0.7989], ["Al", 0.543, 0.2311, 0.8732], ["Mg", 0.047, 0.2459, 0.8838], ["Mg", 0.41, 0.0912, 0.6631], ["Mg", 0.3001, 0.2042, 0.8359], ["Al", 0.8057, 0.2739, 0.637], ["Mg", 0.0968, 0.2547, 0.6417], ["Al", 0.9643, 0.5158, 0.8564], ["O", 0.13, 0.6394, 0.986], ["Mg", 0.6439, 0.1536, 0.5011], ["O", 0.8305, 0.4953, 0.7249], ["O", 0.3973, 0.5029, 0.6212], ["O", 0.5286, 0.7572, 0.9542], ["Mg", 0.1253, 0.7101, 0.926], ["Mg", 0.5775, 0.2541, 0.583], ["Mg", 0.2734, 0.8635, 0.617], ["O", 0.2617, 0.7703, 0.4796], ["Mg", 0.765, 0.3881, 0.9229], ["O", 0.7214, 0.0106, 0.7449], ["Mg", 0.8628, 0.8923, 0.504], ["O", 0.2291, 0.0542, 0.5224], ["Mg", 0.6443, 0.6564, 0.9221], ["O", 0.4928, 0.8477, 0.536], ["O", 0.8287, 0.1391, 0.611], ["O", 0.5158, 0.4605, 0.4687], ["Mg", 0.3255, 0.3488, 0.6344], ["O", 0.7011, 0.5289, 0.9596], ["O", 0.2295, 0.8472, 0.9078], ["O", 0.2156, 0.3714, 0.6833], ["O", 0.8772, 0.8818, 0.8132], ["O", 0.9478, 0.7495, 0.5343], ["O", 0.5534, 0.5865, 0.5595], ["O", 0.2957, 0.323, 0.7892], ["O", 0.5337, 0.5628, 0.8874], ["O", 0.4113, 0.3255, 0.8719], ["O", 0.7777, 0.9311, 0.6703], ["Mg", 0.1828, 0.6572, 0.528], ["O", 0.3766, 0.8457, 0.751], ["Al", 0.9005, 0.0016, 0.8522], ["O", 0.729, 0.2191, 0.6843], ["O", 0.4865, 0.0808, 0.8959], ["O", 0.327, 0.6198, 0.7071], ["Al", 0.4183, 0.4984, 0.568], ["Mg", 0.1452, 0.4212, 0.7913], ["O", 0.9835, 0.9902, 0.5521], ["Al", 0.0299, 0.8444, 0.571], ["O", 0.5451, 0.1697, 0.8236], ["O", 0.1099, 0.0003, 0.7469], ["Mg", 0.7209, 0.5637, 0.8373], ["Mg", 0.0404, 0.7656, 0.6734], ["O", 0.9465, 0.7686, 0.7273], ["O", 0.7888, 0.508, 0.5308], ["Mg", 0.1288, 0.3648, 0.5441], ["Al", 0.7134, 0.8451, 0.8384], ["O", 0.4694, 0.9361, 0.4595], ["O", 0.6174, 0.1275, 0.9851], ["O", 0.2088, 0.2812, 0.593], ["O", 0.8568, 0.6169, 0.6026], ["O", 0.6403, 0.7135, 0.8142], ["Mg", 0.263, 0.8708, 0.8475], ["O", 0.9941, 0.9195, 0.8864]]}, "structure_after_r2scan": {"lattice_angstrom": [[10.88, 0.0, 0.0], [0.0, 10.88, 0.0], [0.0, 0.0, 32.147]], "sites_fractional": [["Si", 0.0215, 0.0247, 0.4233], ["Si", 0.2247, 0.2379, 0.425], ["Si", 0.0213, 0.5085, 0.4277], ["Si", 0.2245, 0.7236, 0.4312], ["Si", 0.5161, 0.0109, 0.419], ["Si", 0.7159, 0.23, 0.4197], ["Si", 0.5299, 0.5235, 0.4214], ["Si", 0.7313, 0.739, 0.4192], ["Si", 0.123, 0.3764, 0.3809], ["Si", 0.37, 0.1281, 0.3831], ["Si", 0.1267, 0.8716, 0.3853], ["Si", 0.3692, 0.6243, 0.3854], ["Si", 0.6234, 0.3783, 0.3776], ["Si", 0.8709, 0.125, 0.3822], ["Si", 0.6271, 0.8774, 0.376], ["Si", 0.879, 0.6196, 0.3847], ["Si", 0.9976, 0.2506, 0.3389], ["Si", 0.2496, 0.9978, 0.3401], ["Si", 0.9994, 0.75, 0.3406], ["Si", 0.2507, 0.4997, 0.3392], ["Si", 0.4948, 0.2492, 0.3383], ["Si", 0.7544, 0.002, 0.3368], ["Si", 0.4943, 0.747, 0.3389], ["Si", 0.7552, 0.5016, 0.3382], ["Si", 0.125, 0.125, 0.2961], ["Si", 0.375, 0.375, 0.2961], ["Si", 0.125, 0.625, 0.2961], ["Si", 0.375, 0.875, 0.2961], ["Si", 0.625, 0.125, 0.2961], ["Si", 0.875, 0.375, 0.2961], ["Si", 0.625, 0.625, 0.2961], ["Si", 0.875, 0.875, 0.2961], ["Si", 0.0, 0.0, 0.2538], ["Si", 0.25, 0.25, 0.2538], ["Si", 0.0, 0.5, 0.2538], ["Si", 0.25, 0.75, 0.2538], ["Si", 0.5, 0.0, 0.2538], ["Si", 0.75, 0.25, 0.2538], ["Si", 0.5, 0.5, 0.2538], ["Si", 0.75, 0.75, 0.2538], ["Si", 0.125, 0.375, 0.2115], ["Si", 0.375, 0.125, 0.2115], ["Si", 0.125, 0.875, 0.2115], ["Si", 0.375, 0.625, 0.2115], ["Si", 0.625, 0.375, 0.2115], ["Si", 0.875, 0.125, 0.2115], ["Si", 0.625, 0.875, 0.2115], ["Si", 0.875, 0.625, 0.2115], ["Si", 0.0, 0.25, 0.1692], ["Si", 0.25, 0.0, 0.1692], ["Si", 0.0, 0.75, 0.1692], ["Si", 0.25, 0.5, 0.1692], ["Si", 0.5, 0.25, 0.1692], ["Si", 0.75, 0.0, 0.1692], ["Si", 0.5, 0.75, 0.1692], ["Si", 0.75, 0.5, 0.1692], ["Si", 0.125, 0.125, 0.1269], ["Si", 0.375, 0.375, 0.1269], ["Si", 0.125, 0.625, 0.1269], ["Si", 0.375, 0.875, 0.1269], ["Si", 0.625, 0.125, 0.1269], ["Si", 0.875, 0.375, 0.1269], ["Si", 0.625, 0.625, 0.1269], ["Si", 0.875, 0.875, 0.1269], ["Si", 0.9982, 0.003, 0.0833], ["Si", 0.2456, 0.2543, 0.0824], ["Si", 0.004, 0.4949, 0.0831], ["Si", 0.2518, 0.7498, 0.0849], ["Si", 0.5007, 1.0, 0.0867], ["Si", 0.7516, 0.2486, 0.0843], ["Si", 0.4994, 0.5002, 0.0837], ["Si", 0.7515, 0.7483, 0.0844], ["Si", 0.1243, 0.3752, 0.0343], ["Si", 0.38, 0.1273, 0.0451], ["Si", 0.1273, 0.8775, 0.0431], ["Si", 0.3772, 0.6274, 0.0408], ["Si", 0.6227, 0.3709, 0.0424], ["Si", 0.8775, 0.1303, 0.0387], ["Si", 0.6259, 0.8777, 0.0442], ["Si", 0.8762, 0.6217, 0.0422], ["Si", 0.9734, 0.2701, 0.9899], ["Si", 0.2748, 0.9877, 0.004], ["Si", 0.0208, 0.7322, 0.0031], ["Si", 0.2384, 0.527, 0.9955], ["Si", 0.5149, 0.2293, 0.9992], ["Si", 0.7256, 0.0215, 0.0022], ["Si", 0.4842, 0.7781, 0.0015], ["Si", 0.7635, 0.4794, 0.002], ["O", 0.3225, 0.0169, 0.6163], ["Mg", 0.5926, 0.3283, 0.6681], ["O", 0.2606, 0.2954, 0.4693], ["O", 0.6052, 0.9351, 0.8092], ["Mg", 0.5989, 0.8334, 0.6593], ["Mg", 0.0029, 0.5016, 0.6217], ["O", 0.5498, 0.9898, 0.6875], ["O", 0.3335, 0.017, 0.8192], ["O", 0.827, 0.4563, 0.8751], ["O", 0.002, 0.2269, 0.943], ["Mg", 0.3422, 0.7808, 0.694], ["O", 0.5801, 0.4688, 0.7053], ["O", 0.0061, 0.2157, 0.5243], ["Mg", 0.3419, 0.9079, 0.5043], ["Mg", 0.3344, 0.1671, 0.9246], ["O", 0.7519, 0.9775, 0.8709], ["O", 0.7318, 0.9925, 0.5242], ["O", 0.6133, 0.1207, 0.4375], ["O", 0.0552, 0.0879, 0.6639], ["Mg", 0.7989, 0.7667, 0.6183], ["O", 0.193, 0.8575, 0.6732], ["Al", 0.9152, 0.5861, 0.5474], ["O", 0.0943, 0.5848, 0.6637], ["O", 0.2348, 0.0547, 0.9613], ["Mg", 0.4371, 0.4149, 0.8137], ["Al", 0.1597, 0.0074, 0.6936], ["O", 0.8589, 0.3726, 0.9818], ["O", 0.6104, 0.6503, 0.4345], ["O", 0.6568, 0.6523, 0.6406], ["Mg", 0.4725, 0.5832, 0.6648], ["Mg", 0.2879, 0.9809, 0.7624], ["Mg", 0.6952, 0.1071, 0.7918], ["O", 0.6385, 0.7382, 0.7224], ["Mg", 0.6725, 0.0674, 0.9178], ["Mg", 0.8544, 0.1191, 0.5519], ["O", 0.7673, 0.9657, 0.9577], ["Mg", 0.9969, 0.7416, 0.8429], ["O", 0.393, 0.5908, 0.8019], ["O", 0.7521, 0.741, 0.8844], ["Mg", 0.5303, 0.731, 0.5868], ["O", 0.2944, 0.0943, 0.7087], ["Mg", 0.9095, 0.3121, 0.7164], ["O", 0.2003, 0.1438, 0.8841], ["Mg", 0.8757, 0.3409, 0.5038], ["Mg", 0.7054, 0.5252, 0.5937], ["Mg", 0.5578, 0.8887, 0.7509], ["Mg", 0.6395, 0.4226, 0.5138], ["O", 0.1492, 0.7825, 0.807], ["Al", 0.198, 0.5173, 0.6984], ["O", 0.0491, 0.3701, 0.8394], ["O", 0.0513, 0.6141, 0.8814], ["Mg", 0.267, 0.6746, 0.7709], ["Mg", 0.4043, 0.853, 0.9224], ["O", 0.7476, 0.2865, 0.4645], ["Al", 0.077, 0.07, 0.513], ["O", 0.6698, 0.2423, 0.9031], ["O", 0.6538, 0.8638, 0.5976], ["O", 0.4317, 0.7637, 0.6403], ["O", 0.5184, 0.0928, 0.5517], ["O", 0.9156, 0.5914, 0.8116], ["O", 0.9509, 0.1341, 0.8425], ["O", 0.7296, 0.2521, 0.5407], ["O", 0.1873, 0.7814, 0.5689], ["Al", 0.4858, 0.9943, 0.8411], ["O", 0.4431, 0.8402, 0.863], ["O", 0.4761, 0.233, 0.6372], ["O", 0.695, 0.3623, 0.6191], ["Mg", 0.853, 0.8492, 0.9211], ["O", 0.3775, 0.8832, 0.9873], ["Mg", 0.6975, 0.3903, 0.7535], ["Mg", 0.7153, 0.5851, 0.6941], ["Mg", 0.9568, 0.5869, 0.752], ["O", 0.9501, 0.3392, 0.6482], ["O", 0.0552, 0.2926, 0.7521], ["Mg", 0.5718, 0.7899, 0.4817], ["Mg", 0.9229, 0.998, 0.6377], ["O", 0.1388, 0.5461, 0.7503], ["O", 0.123, 0.1302, 0.4361], ["O", 0.2923, 0.5018, 0.9501], ["Al", 0.7018, 0.0477, 0.693], ["O", 0.9779, 0.7813, 0.9582], ["Mg", 0.2251, 0.2498, 0.7324], ["Mg", 0.3243, 0.12, 0.5689], ["O", 0.9818, 0.4429, 0.4696], ["O", 0.9709, 0.8311, 0.6203], ["O", 0.0543, 0.507, 0.5581], ["Mg", 0.7948, 0.8396, 0.7275], ["Mg", 0.9471, 0.2533, 0.7997], ["Al", 0.6009, 0.9535, 0.5556], ["O", 0.1222, 0.6161, 0.4412], ["Mg", 0.4866, 0.6733, 0.8457], ["Mg", 0.1343, 0.9912, 0.9141], ["O", 0.752, 0.8012, 0.4648], ["O", 0.7946, 0.2491, 0.769], ["O", 0.4864, 0.3484, 0.5432], ["Mg", 0.0255, 0.8596, 0.7702], ["O", 0.9864, 0.9864, 0.4714], ["Mg", 0.5509, 0.6121, 0.7663], ["Mg", 0.3803, 0.3902, 0.4943], ["O", 0.2999, 0.5029, 0.5333], ["Mg", 0.4296, 0.437, 0.9186], ["O", 0.4447, 0.2788, 0.9578], ["O", 0.608, 0.4592, 0.7975], ["Al", 0.5429, 0.2199, 0.8724], ["Mg", 0.0461, 0.2349, 0.8831], ["Mg", 0.4158, 0.0801, 0.6615], ["Mg", 0.2988, 0.1919, 0.8349], ["Al", 0.8128, 0.2622, 0.635], ["Mg", 0.1027, 0.2419, 0.6398], ["Al", 0.9669, 0.503, 0.8554], ["O", 0.1312, 0.6356, 0.9858], ["Mg", 0.645, 0.1438, 0.5017], ["O", 0.8346, 0.4815, 0.7237], ["O", 0.4089, 0.4894, 0.619], ["O", 0.5298, 0.7511, 0.9541], ["Mg", 0.1238, 0.7018, 0.9251], ["Mg", 0.585, 0.2433, 0.5817], ["Mg", 0.2793, 0.8508, 0.6159], ["O", 0.2652, 0.76, 0.4786], ["Mg", 0.7646, 0.3784, 0.9222], ["O", 0.7243, 0.9989, 0.744], ["Mg", 0.8666, 0.8818, 0.5027], ["O", 0.2337, 0.0443, 0.5208], ["Mg", 0.6415, 0.6471, 0.9214], ["O", 0.4967, 0.8373, 0.5352], ["O", 0.8365, 0.126, 0.6101], ["O", 0.5179, 0.4589, 0.4665], ["Mg", 0.3318, 0.3382, 0.6324], ["O", 0.7008, 0.5204, 0.9585], ["O", 0.231, 0.8373, 0.9072], ["O", 0.2212, 0.3591, 0.6814], ["O", 0.8781, 0.8689, 0.8118], ["O", 0.9513, 0.7397, 0.533], ["O", 0.5631, 0.5779, 0.5575], ["O", 0.2982, 0.3097, 0.7877], ["O", 0.5317, 0.5519, 0.8869], ["O", 0.41, 0.3129, 0.8712], ["O", 0.7836, 0.9184, 0.6697], ["Mg", 0.1877, 0.6417, 0.5287], ["O", 0.3815, 0.8325, 0.7498], ["Al", 0.9018, 0.9885, 0.8509], ["O", 0.7375, 0.2073, 0.6828], ["O", 0.4867, 0.0689, 0.895], ["O", 0.3332, 0.6064, 0.7051], ["Al", 0.431, 0.4872, 0.5659], ["Mg", 0.1475, 0.4084, 0.7896], ["O", 0.9903, 0.9794, 0.5504], ["Al", 0.0354, 0.8335, 0.5695], ["O", 0.5463, 0.1576, 0.8228], ["O", 0.1155, 0.9852, 0.7453], ["Mg", 0.7248, 0.5523, 0.8358], ["Mg", 0.0459, 0.7525, 0.6719], ["O", 0.9505, 0.7551, 0.7258], ["O", 0.7955, 0.4956, 0.5298], ["Mg", 0.138, 0.3522, 0.5409], ["Al", 0.7137, 0.8327, 0.8374], ["O", 0.4723, 0.9312, 0.4591], ["O", 0.6186, 0.1224, 0.9845], ["O", 0.215, 0.2697, 0.5909], ["O", 0.8665, 0.6041, 0.6006], ["O", 0.6415, 0.7014, 0.813], ["Mg", 0.2638, 0.8596, 0.8465], ["O", 0.9956, 0.906, 0.8849]]}, "definitions": "The barrier for holes is the channel's valence edge less the insulator's, and that for electrons is the insulator's conduction edge less the channel's. By our own rule, the glass's valence edge passes over one filled level for every 20 anions, which in oxides usually puts it 0.2 to 0.7 eV under the highest, and with nitrogen can put it further. Its conduction edge passes over up to as many empty levels that are spread over fewer than ten atoms.", "run_times": ["r²SCAN and HSE06 on the channel's crystal in our DFT code (8 atoms): 26 s on 16 vCPUs (Intel Xeon).", "melt, quench and vibrations of the glass with PET-MAD, 6 runs (126 atoms): 2,616 to 4,400 s each on 4 vCPUs (AMD EPYC).", "r²SCAN relaxation of the glass in our DFT code, 6 runs (126 atoms): 61 to 354 s each on 16 vCPUs (AMD EPYC, Intel Xeon).", "levels of the glass in our DFT code, once with HSE06 and twice with dielectric-dependent PBE0, 6 runs (126 atoms): 252 to 393 s each on 16 vCPUs (AMD EPYC, Intel Xeon).", "melt and quench of the insulator on the channel with PET-MAD, 10 runs (251 atoms): 1,378 to 1,788 s each on 16 vCPUs (AMD EPYC).", "r²SCAN relaxation of the stack in our DFT code, 10 runs (251 atoms): 93 to 229 s each on 16 vCPUs (AMD EPYC, Intel Xeon)."]}